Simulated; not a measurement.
{"formula": "Y6SeO12", "space_group": "R-3", "property": "point defect", "of": {"defect": "S on O's site", "site": ["O", "18f", 0.0436, 0.1772, 0.8925]}, "method": {"name": "DD-RSH-CAM supercell at one k-point, with the atoms held where r²SCAN left them after a search in PBEsol, and corrected for its size", "program": "VASP 6.6.1, with our DFT code for the band gap and the permittivities, and pydefect 0.10.1 for the correction"}, "notes": ["An electron that might trap itself beside it wasn't sought. Only the nearest neighbours are listed, so longer bonds may be left out.", "The remaining notes are on the crystal's structure and ground state.", "The gap in r²SCAN is typically 20 to 30% too narrow, by our tests."], "caution": "Some of these results are doubtful; see the notes after them.", "values": {"host_band_gap_eV": 5.42, "stable_charges": null, "transition_levels": [{"charges": "+3/+2", "above_valence_band_eV": 1.17, "below_conduction_band_eV": 4.25}, {"charges": "+2/0", "above_valence_band_eV": 2.52, "below_conduction_band_eV": 2.9}, {"charges": "0/-2", "above_valence_band_eV": null, "below_conduction_band_eV": null}]}, "structure": {"cell": {"a": 9.664, "c": 9.29}, "sites": [["Y", "18f", 0.045, 0.2554, 0.6456], ["Se", "3a", 0, 0, 0], ["O", "18f", 0.0337, 0.2266, 0.4033], ["O", "18f", 0.0436, 0.1772, 0.8925]], "relaxed_in": "r²SCAN", "starting_structure": "a guess, made by putting other elements into another crystal's structure, and relaxing or resizing it with learned potentials"}, "ground_state": {"method": "r²SCAN", "program": "our DFT code", "energy_above_hull_meV_per_atom": 8, "magnetic_order": "none"}, "notes_on_the_results": {"notes": ["Charges from +4 to −2 were calculated, in a supercell of 76 atoms whose images lie 9.7 Å apart. There, at one mean-value k-point, away from Γ, VASP relaxed 24 defect structures with PBEsol, and then, with r²SCAN, the best at each charge that the defect held. A relaxation stops, often at its first step in the second functional, once it is predicted to gain under 4 meV more in the first or 8 meV in the second, and that gain is counted. One that runs out of steps may have up to 50 meV left. The size correction (after Kumagai and Oba) uses a static permittivity of 14.3 to 15.6 by axis. Of two sites it is on the one that is lowest at a charge of 0, by 2.08 eV in PBEsol. Its other charges were started only there, and on another site its levels may differ.", "VASP then ran DD-RSH-CAM on eight of the defect's structures and on the perfect cell, with the atoms held. Those are the states that were stable in r²SCAN or might become so, and the hybrid hasn't tested any other charge. The valence-band top is the perfect cell's highest level, moved by r²SCAN's step from its k-point to the true top, and the gap of 5.4 eV is DD-RSH-CAM's by our DFT code. DD-RSH-CAM's share of exact exchange falls from 100% at short range to 25% at long range, which is the inverse of the crystal's electronic permittivity, and is half way between at 0.3 Å.", "The study in r²SCAN has these doubts. At a charge of −2, but for the move of the conduction-band bottom to HSE06's, electrons are bound hardly more deeply than in the perfect crystal, if at all, and may lie on the host. So that charge isn't counted. Whether a charge more negative than 0 is stable isn't known, since that turns on an energy that this method can't give. The hybrid ran only on its structures, so a level beside a charge of −2 isn't settled here either.", "As the Fermi level rises through the gap, the defect's charge seems to go from +3 to +2, then 0, then −2. (+3/+2) lies 1.17 eV above the valence-band top and 4.25 eV below the conduction-band bottom. (+2/0) lies 2.52 eV above the valence-band top and 2.90 eV below the conduction-band bottom. It takes more than one electron at once (negative U), and there the charge +1 lies 0.94 eV higher. (0/−2) isn't settled, and came out 3.86 eV above the valence-band top and 1.56 eV below the conduction-band bottom. It takes more than one electron at once (negative U), and there the charge −1 lies 0.66 eV higher.", "Counting from the valence-band top, the study from r²SCAN's energies, in HSE06's gap of 3.9 eV, has (+3/+2) at 0.48 eV; (+2/0) at 1.51 eV; (0/−2) at 2.79 eV. That puts (+3/+2) 3.44 eV, (+2/0) 2.40 eV and (0/−2) 1.13 eV below HSE06's conduction-band bottom. Not all of that study's levels are settled.", "At a charge of 0, it has 1 Se at 2.19 Å and 3 Y at 2.58 to 2.76 Å, where O had 1 Se at 1.84 Å and 3 Y at 2.41 to 2.61 Å. At a charge of −2, it has 1 Se at 2.26 Å and 3 Y at 2.55 to 2.74 Å, where O had 1 Se at 1.84 Å and 3 Y at 2.41 to 2.61 Å, and lies 0.3 Å off the site. At a charge of +2, it has 1 O at 1.64 Å and 2 Y at 2.60 to 2.76 Å, where O had 1 Se at 1.84 Å and 3 Y at 2.41 to 2.61 Å (of which 1 Y is now 3.08 Å away and 1 Se is now 2.28 Å away), and lies 0.5 Å off the site, and one O atom has moved 1.2 Å towards the defect's site. At a charge of +3, with one unpaired electron and 86% of the atoms' spin on one S and two O, it has 1 O at 1.57 Å, where O had 1 Se at 1.84 Å and 3 Y at 2.41 to 2.61 Å (of which 3 Y are now 2.68 to 3.16 Å away and 1 Se is now 2.26 Å away), and lies 0.5 Å off the site, and one O atom has moved 1.3 Å towards the defect's site.", "At a charge of +3, DD-RSH-CAM leaves a force of 1.9 eV/Å, net of any in the perfect cell, on an atom, so that state might gain up to some tenths of an eV by relaxing.", "In the study in r²SCAN, the last hole at a charge of +3 is bound hardly more deeply, if at all, than one that traps itself in the perfect crystal, which gains 0.72 eV with its self-interaction avoided. So it may belong or pass to the host, and that charge may not be stable. In our tests on nine oxides of Zn, Cd or main-group metals, DD-RSH-CAM's gap was always wider than the measured one, by 0.7 eV on average. So this gap may be too wide, and levels may lie nearer one edge or both than is given."], "on_the_method": {"known_error": "This sort of defect wasn't checked systematically, but donors' levels deeper than 0.1 eV were 0.4 eV from measured ones on average, and anion vacancies' 0.2 eV."}}, "run_times": {"this_property": ["Our DFT code, r²SCAN DFPT permittivity and Born charges with their ground state (19 atoms, 81 k-points, further k-points of its own for the field's response): 16 s on 16 vCPUs (AMD EPYC).", "Our DFT code, RPA@r²SCAN dielectric matrix at one q-point with its ground state (19 atoms, 4 k-points, 1,045 empty bands, 150 eV screening cutoff): 25 s on 16 vCPUs (Intel Xeon).", "Our DFT code, DD-RSH-CAM single point (19 atoms, 54 k-points): 1.8 min on 16 vCPUs (Intel Xeon).", "Our DFT code, DD-RSH-CAM's screened stand-in single point with band energies (19 atoms, 54 k-points, bands at 1 k-point): 55 s on 16 vCPUs (AMD EPYC).", "Our DFT code, r²SCAN single point (19 atoms, 54 k-points): 7 s on 4 vCPUs (Intel Xeon).", "Our DFT code, HSE06 single point with band energies (19 atoms, 54 k-points, bands at 1 k-point): 68 s on 16 vCPUs (Intel Xeon).", "Our DFT code, r²SCAN single point with band energies (19 atoms, 100 k-points, bands at 4 k-points): 12 s on 4 vCPUs (Intel Xeon).", "Our DFT code, r²SCAN DFPT Γ-point phonons, permittivity and Born charges with their ground state (19 atoms, 81 k-points, further k-points of its own for the field's response): 54 s on 16 vCPUs (AMD EPYC).", "pydefect, finite-size charge corrections, 39 runs: 2 to 10 s each on 4 vCPUs, summing to 2.6 min.", "Its runs, timed or not, include those on the perfect crystal, and the semilocal search for the defect's structures."]}}